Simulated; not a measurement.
{"material": "amorphous Ti₆₀Ta₃₅Al₅ oxide", "family": "amorphous high-κ oxides", "design": {"base": "Ti", "second": "Ta", "second_percent": 35, "third": "Al", "third_percent": 5, "fourth": null, "fourth_percent": 0, "nitrogen": 0}, "nominal_atomic_percent": {"Al": 1.59, "O": 68.25, "Ta": 11.11, "Ti": 19.05}, "method": "One cell of this glass, which learned potentials quenched from the melt and DFT then relaxed. One cell's values scatter about the glass's. Springs kept the hot anions from pairing. So fast a quench leaves more disorder than a real glass has, and the composition may really crystallise or unmix. VASP then calculated the cells in r²SCAN+rVV10 at one k-point, without spin. A cell counts as relaxed if no force is over 0.15 eV/Å. A learned potential proposes how the ions follow a strain or a field, and directions in which it slides are pinned. That can leave one cell's modulus a fifth too high. The moduli are Voigt's averages, an upper bound. Neighbours are counted within 1.32 times the cation's usual distance to its three nearest anions, and their means are over the cations. The mean bond length averages each kind of bond's median. The formation energy is from the elements' crystals and molecules, whose runs had their own cutoff and k-meshes, with no correction. The electrons' responses are plain r²SCAN's. The spectrum is of independent electrons on a finer mesh, with the empty bands raised by HSE06's shift. Tauc's line is fitted where α is 30,000 to 200,000 per cm, and no gap is given where it ends well below the cells' lowest transitions. The index is at 633 nm, from ε∞ in a finite field, with that spectrum's dispersion.", "check_against_measurements": {"summary": "Against measurements on dense films and bulk glasses of oxides and oxynitrides, this method's mean error, and its root-mean-square error in a change, were: density 1% low and 5% (45 cases); Young's modulus 18% low and 21% (29 cases); index 1% high and 3% (34 cases); dielectric constant κ 3% low and 37% (76 cases); Tauc gap 13% low and 23% (31 cases, and 1 with no value). Over amorphous materials of all sorts, they were 1% high and 2% for 50 bond lengths, and 1% high and 13% for 53 coordination numbers. No formation energy or thermal conductivity was compared.", "properties": {"density": {"bar": "met", "least_change_taken_as_resolved": "12%"}, "Young's modulus": {"bar": "missed, with an error in a change of 21% (23% among films), against a bar of 11% and 64% for predicting no change", "least_change_taken_as_resolved": "26%"}, "refractive index": {"bar": "missed, with an error in a change of 4.1% among films, against a bar of 3.5% and 19% for predicting no change", "least_change_taken_as_resolved": "7%"}, "dielectric constant κ": {"bar": "missed, with an error in a change of 37% (45% among films), against a bar of 15% and 90% for predicting no change", "least_change_taken_as_resolved": "57%"}, "Tauc gap": {"bar": "missed, with an error in a change of 23%, against a bar of 9% and 39% for predicting no change", "least_change_taken_as_resolved": "26%"}, "mean bond length": {"bar": "missed, with an error in a change of 2.7% among films, against a bar of 2% and 22% for predicting no change", "least_change_taken_as_resolved": "4%"}, "mean coordination number": {"bar": "missed, with an error in a change of 13% (15% among films), against a bar of 10% and 69% for predicting no change", "least_change_taken_as_resolved": "17%"}}}, "atoms_in_the_cell": {"Al": 2, "O": 66, "Ta": 10, "Ti": 19}, "density_g_per_cm3": 5.35, "youngs_modulus_gpa": 108.786, "mean_coordination": 5.581, "mean_bond_length_angstrom": 1.933, "formation_energy_ev_per_atom": -3.185, "static_dielectric_constant": 26.747, "refractive_index": 2.262, "tauc_gap_ev": 4.203, "bulk_modulus_gpa": 90.602, "shear_modulus_gpa": 41.845, "electronic_dielectric_constant": 4.85, "hse06_gap_between_levels_at_gamma_ev": 4.284, "failures": [], "structure_from_the_learned_potential": {"cubic_cell_side_angstrom": 10.607, "positions_angstrom": {"Al": [[9.228, 7.69, 1.161], [2.14, 3.219, 7.942]], "O": [[8.607, 8.939, 7.992], [4.183, 6.549, 10.247], [4.947, 7.003, 5.286], [0.187, 0.188, 8.735], [0.226, 7.909, 1.886], [1.466, 2.369, 10.418], [9.32, 1.845, 10.128], [9.74, 2.776, 1.798], [1.199, 9.754, 3.818], [5.873, 4.492, 9.773], [8.904, 6.248, 2.33], [6.781, 5.586, 1.116], [5.324, 8.729, 1.062], [3.115, 10.472, 2.548], [7.251, 6.307, 4.231], [6.959, 8.161, 6.229], [3.711, 9.522, 5.126], [9.223, 10.572, 5.924], [2.922, 9.054, 0.544], [2.875, 9.613, 7.866], [0.821, 9.212, 6.479], [6.111, 8.605, 3.504], [5.764, 0.438, 2.3], [7.496, 1.107, 7.713], [7.811, 1.523, 3.165], [8.426, 7.036, 10.284], [1.659, 0.904, 5.744], [4.305, 1.55, 4.578], [7.913, 3.887, 8.42], [2.204, 7.116, 5.45], [5.579, 3.442, 2.904], [7.804, 8.395, 1.917], [5.516, 10.038, 7.062], [10.579, 2.5, 4.491], [4.912, 6.468, 2.588], [2.117, 3.554, 6.224], [3.761, 6.961, 7.686], [6.525, 6.426, 8.266], [4.905, 0.095, 9.776], [9.148, 4.583, 0.102], [0.83, 7.336, 8.315], [0.913, 4.409, 1.029], [10.543, 4.932, 5.797], [5.197, 2.086, 7.756], [0.283, 5.186, 3.476], [8.81, 2.917, 6.41], [5.641, 4.604, 6.902], [8.188, 5.458, 6.157], [9.943, 8.788, 10.361], [3.79, 4.317, 1.067], [3.259, 4.321, 8.661], [9.729, 7.575, 4.917], [2.654, 1.511, 8.097], [6.76, 2.588, 5.253], [8.362, 0.075, 0.989], [9.234, 5.925, 8.372], [6.72, 2.668, 0.714], [0.677, 0.014, 1.095], [8.627, 4.114, 3.703], [0.387, 3.648, 8.388], [6.817, 10.388, 4.913], [9.147, 9.881, 3.458], [3.709, 1.681, 0.907], [2.922, 4.948, 4.007], [2.108, 2.608, 3.142], [2.763, 7.65, 2.661]], "Ta": [[7.582, 10.099, 6.846], [2.194, 7.86, 7.169], [2.455, 3.066, 1.315], [6.773, 2.943, 7.161], [4.645, 5.544, 8.697], [1.566, 9.146, 1.957], [2.869, 0.398, 4.41], [4.425, 10.504, 1.006], [10.241, 9.337, 4.886], [1.341, 3.882, 4.596]], "Ti": [[8.237, 1.869, 1.193], [5.527, 8.887, 5.216], [6.551, 6.29, 6.323], [7.415, 9.97, 2.9], [9.587, 7.692, 8.851], [6.817, 6.894, 2.61], [7.673, 5.404, 9.689], [4.397, 0.476, 8.114], [10.028, 0.026, 10.422], [9.868, 4.613, 1.992], [3.477, 6.598, 4.108], [9.179, 5.821, 4.491], [1.449, 0.175, 7.487], [9.549, 4.44, 7.273], [8.794, 2.536, 4.543], [10.494, 3.276, 10.201], [4.083, 7.47, 1.174], [5.676, 4.129, 1.136], [5.904, 1.943, 3.717]]}}, "structure_relaxed_by_dft": {"cubic_cell_side_angstrom": 10.592, "positions_angstrom": {"Al": [[9.23, 7.674, 1.172], [2.126, 3.22, 7.934]], "O": [[8.607, 8.918, 7.987], [4.191, 6.547, 10.214], [4.91, 6.987, 5.224], [0.184, 0.172, 8.719], [0.23, 7.882, 1.913], [1.507, 2.372, 10.476], [9.329, 1.854, 10.122], [9.726, 2.753, 1.817], [1.193, 9.784, 3.789], [5.825, 4.442, 9.767], [8.856, 6.25, 2.368], [6.78, 5.606, 1.072], [5.335, 8.718, 1.042], [3.145, 10.42, 2.538], [7.215, 6.289, 4.257], [6.877, 8.125, 6.27], [3.672, 9.561, 5.062], [9.207, 10.548, 5.913], [2.921, 9.065, 0.516], [2.881, 9.608, 7.826], [0.842, 9.173, 6.446], [6.093, 8.577, 3.504], [5.783, 0.439, 2.286], [7.459, 1.091, 7.685], [7.806, 1.506, 3.173], [8.47, 7.018, 10.275], [1.619, 0.909, 5.729], [4.354, 1.535, 4.597], [7.894, 3.878, 8.427], [2.218, 7.043, 5.414], [5.538, 3.479, 2.909], [7.776, 8.376, 1.883], [5.48, 10.028, 7.023], [10.565, 2.518, 4.476], [4.916, 6.433, 2.548], [2.146, 3.563, 6.216], [3.811, 6.976, 7.654], [6.561, 6.384, 8.338], [4.881, 0.135, 9.741], [9.215, 4.605, 0.137], [0.883, 7.317, 8.314], [0.935, 4.376, 1.158], [10.556, 4.918, 5.83], [5.165, 2.114, 7.711], [0.244, 5.21, 3.523], [8.812, 2.884, 6.419], [5.64, 4.645, 6.896], [8.176, 5.416, 6.153], [9.968, 8.762, 10.36], [3.762, 4.341, 1.052], [3.237, 4.328, 8.645], [9.678, 7.57, 4.945], [2.631, 1.511, 8.082], [6.751, 2.606, 5.238], [8.345, 0.062, 0.963], [9.248, 5.915, 8.357], [6.738, 2.711, 0.752], [0.653, 0.025, 1.113], [8.596, 4.108, 3.695], [0.394, 3.624, 8.405], [6.813, 10.338, 4.911], [9.125, 9.843, 3.436], [3.749, 1.704, 0.977], [2.878, 4.883, 3.861], [2.147, 2.44, 3.231], [2.766, 7.629, 2.638]], "Ta": [[7.555, 10.052, 6.827], [2.216, 7.843, 7.132], [2.469, 3.068, 1.396], [6.776, 2.927, 7.146], [4.646, 5.523, 8.654], [1.564, 9.141, 1.947], [2.821, 0.527, 4.34], [4.421, 10.488, 0.987], [10.228, 9.333, 4.866], [1.332, 3.898, 4.609]], "Ti": [[8.229, 1.863, 1.191], [5.434, 8.903, 5.208], [6.531, 6.277, 6.201], [7.378, 9.94, 2.901], [9.614, 7.678, 8.841], [6.81, 6.885, 2.601], [7.609, 5.44, 9.638], [4.371, 0.497, 8.074], [9.999, 0.021, 10.411], [9.811, 4.602, 2.014], [3.446, 6.552, 4.046], [9.176, 5.819, 4.517], [1.43, 0.171, 7.458], [9.542, 4.418, 7.294], [8.78, 2.532, 4.539], [10.509, 3.279, 10.247], [4.085, 7.467, 1.139], [5.641, 4.169, 1.125], [5.901, 1.968, 3.683]]}}, "run_times": ["melt and quench on the learned potential PET-MAD-S 1.6 (with VASP's single points, to correct its pressure), 6 runs (97 to 104 atoms): 6,521 to 12,531 s each on 4 vCPUs (AMD EPYC).", "r²SCAN+rVV10 relaxation in VASP, 6 runs (97 to 104 atoms): 453 to 2,421 s each on 16 vCPUs (AMD EPYC, Intel Xeon).", "r²SCAN response to a field in VASP, 4 runs (97 to 104 atoms): 1,641 to 2,781 s each on 16 vCPUs (AMD EPYC).", "r²SCAN+rVV10 force constants in VASP, 4 runs (97 to 104 atoms): 668 to 816 s each on 16 vCPUs (AMD EPYC, Intel Xeon).", "r²SCAN+rVV10 elastic constants in VASP, 6 runs (97 to 104 atoms): 1,071 to 1,735 s each on 16 vCPUs (AMD EPYC, Intel Xeon).", "HSE06 levels in VASP, 4 runs (97 to 104 atoms): 276 to 391 s each on 16 vCPUs (AMD EPYC).", "r²SCAN optical spectrum in VASP, 4 runs (97 to 104 atoms): 768 to 981 s each on 16 vCPUs (AMD EPYC)."]}